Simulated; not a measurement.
{"formula": "YScCTe", "space_group": "P6_3mc", "property": "relaxed structure and formation energy", "method": {"name": "r²SCAN", "program": "dft", "known_error": "On compounds other than oxides and halides in our tests, it missed measured formation enthalpies by 0.06 eV per atom and volumes by 1.6% on average. Its competing phases and elements may have used any of our builds. Put on one zero, their energies agreed within 0.13 meV per atom in nine of ten, but about one magnetic run in fifty ended in another state."}, "notes": ["A learned potential took the relaxation's first steps, and DFT finished it. No distortion of lower symmetry was looked for, except any that an order of spins or orbitals brings, so the crystal may be unstable against one.", "The values with spin–orbit coupling rest on a further run, with no atom moved. All the others leave it out.", "The hull is built from a list of measured and predicted phases of these elements, in the same method. Most of those were relaxed by a learned potential and then loosely by DFT, which in a few left the potential's cell as it was.", "In our tests the cohesive energies of 22 transition metals missed by 0.4 eV per atom on average, and a compound carries its elements' errors in proportion.", "The states at the Fermi level are averaged over about 0.1 eV.", "Our list of phases has no other structure of this formula, so none was compared."], "structure": {"cell": {"a": 3.729, "c": 13.519}, "sites": [["Y", "2b", "1/3", "2/3", 0], ["Sc", "2b", "1/3", "2/3", 0.3157], ["C", "2a", 0, 0, 0.4036], ["Te", "2b", "1/3", "2/3", 0.6665]], "relaxed_in": "r²SCAN", "before_relaxation": {"source": "a calculated one from the Open Quantum Materials Database", "space_group": "P6_3mc", "cell": {"a": 3.714, "c": 13.63}, "sites": [["Y", "2b", "1/3", "2/3", 0], ["Sc", "2b", "1/3", "2/3", 0.3168], ["C", "2a", 0, 0, 0.4034], ["Te", "2b", "1/3", "2/3", 0.6669]]}}, "values": {"formation_energy_eV_per_atom": -1.033, "energy_above_hull_meV_per_atom": 63, "cohesive_energy_eV_per_atom": 5.54, "band_gap_eV": 0.0, "states_at_fermi_level_per_eV_per_atom": 0.14, "unenhanced_sommerfeld_coefficient_mJ_per_K2_per_mol_of_atoms": 0.34, "density_g_per_cm3": 5.58, "volume_Å3_per_atom": 20.35, "magnetic_order": "none", "formation_energy_with_spin_orbit_eV_per_atom": -1.03, "band_gap_with_spin_orbit_eV": 0.0, "states_at_fermi_level_with_spin_orbit_per_eV_per_atom": 0.15, "dimensions_of_bonding": 3, "is_polar": true, "nearest_neighbours_Å": {"Sc–C": 2.46, "Y–C": 2.52, "Sc–Te": 2.95}, "neighbours": {"Y": "3 C at 2.52 Å, 3 Te at 3.11 Å and 3 Sc at 3.29 Å [YC₃Te₃ octahedron, angles 74 to 96°]", "Sc": "3 C at 2.46 Å, 3 Te at 2.95 Å and 3 Y at 3.29 Å [ScC₃Te₃ octahedron, angles 78 to 99°]", "C": "3 Sc at 2.46 Å and 3 Y at 2.52 Å", "Te": "3 Sc at 2.95 Å and 3 Y at 3.11 Å"}, "shortest_distances_of_other_pairs_Å": {"Y–Y": 3.73, "Sc–Sc": 3.73}, "lowest_mixture_of_other_formulas": [{"formula": "Sc4C3", "space_group": "I-43d", "share_of_atoms": 0.438, "formation_energy_eV_per_atom": -0.641, "structure_is_from": "the Materials Project"}, {"formula": "Y5Te6", "space_group": "C2/m", "share_of_atoms": 0.393, "formation_energy_eV_per_atom": -1.653, "structure_is_from": "Alexandria"}, {"formula": "Y2C2Te", "space_group": "Cmcm", "share_of_atoms": 0.134, "formation_energy_eV_per_atom": -0.952, "structure_is_from": "our own calculations"}, {"formula": "Y2CTe", "space_group": "P6_3/mmc", "share_of_atoms": 0.036, "formation_energy_eV_per_atom": -1.092, "structure_is_from": "OQMD"}], "energy_above_that_mixture_meV_per_atom": 63}, "notes_on_the_results": {"notes": ["Through its 3 C and 3 Te, Y shares a face with 1 Sc, edges with 6 Y and 3 Sc, and corners with 9 Sc. Through its 3 C and 3 Te, Sc shares a face with 1 Y, edges with 3 Y and 6 Sc, and corners with 9 Y.", "The formation energy is relative to hcp Y (ferromagnetic in r²SCAN, unlike the real metal; the moments lower that metal by about 40 meV per Y atom), hcp Sc (ferromagnetic in r²SCAN, unlike the real metal; the moments lower that metal by about 40 meV per Sc atom), graphite and trigonal Te.", "No lower state came from starting with parallel spins.", "Its electrons could fill whole bands, but these overlap the next by at least 0.77 eV."]}, "run_times": {"relaxation_and_ground_state": ["The learned potential PET-MAD, first guess at the structure, which DFT may not use (8 atoms): 12 s on 4 vCPUs (AMD EPYC).", "r²SCAN single point, 5 runs (8 atoms): from 6 s (300 k-points, light settings) to 18 s (676 k-points) on 4 vCPUs (AMD EPYC), summing to 64 s.", "r²SCAN relaxation (8 atoms, 300 k-points, 5 steps): 14 s on 4 vCPUs (AMD EPYC).", "r²SCAN single point with band energies (8 atoms, 363 k-points, bands at 124 k-points): 18 s on 4 vCPUs (AMD EPYC).", "r²SCAN single point with density of states (8 atoms, 192 k-points, 1,536-point k-mesh for the density of states): 15 s on 4 vCPUs (AMD EPYC).", "r²SCAN+SOC single point with density of states (8 atoms, 192 k-points, 1,536-point k-mesh for the density of states): 19 s on 16 vCPUs (AMD EPYC).", "Together these used 13 vCPU-minutes."]}}